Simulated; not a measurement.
{"formula": "K3Pb2Cl8", "space_group": "P-1", "property": "electronic permittivity and Born charges", "method": {"name": "HSE06 perturbation theory, with the ions held, on the structure from r²SCAN+rVV10, in its magnetic order", "program": "dft", "known_error": "In our tests of HSE06 on 15 magnetic insulators, beside four in which it gave no value or didn't finish, the electronic permittivity was typically 6% from the measured one, and no crystal's mean error was much over 10%, except in two compounds of Eu, whose values were 20 and 51% too high."}, "notes": ["The indices and the reflectance, at normal incidence, hold well below the gap and above the vibrations, and the polarisability is by Clausius and Mossotti's relation. A single permittivity is a mean over directions, and the single index and the reflectance follow from the mean electronic permittivity. The principal indices are listed lowest first, and the birefringence is their spread.", "Tensors have x along a and y in the plane of a and b, and a Born tensor is that of the atom at its site's listed position, with a row for each direction of the field. An element's sites are numbered in the structure's order.", "The structure's stability wasn't tested in HSE06.", "The values leave out spin–orbit coupling.", "The remaining notes are on the crystal's structure and ground state.", "r²SCAN+rVV10 can choose the wrong magnetic order, or give one to a crystal that really has none."], "caution": "Some of these results are doubtful; see the notes after them.", "values": {"electronic_permittivity": 2.65, "refractive_index": 1.63, "principal_refractive_indices": [1.506, 1.629, 1.744], "birefringence": 0.238, "reflectance_below_the_gap": 0.057, "electronic_polarisability_Å3_per_formula_unit": 40.2, "electronic_permittivity_tensor": [[3.04, 0.03, -0.03], [0.03, 2.6, 0.14], [-0.03, 0.14, 2.33]], "born_charges_e": [{"site": "K1", "mean": 1.1, "tensor": [[1.06, 0.11, 0.1], [0.06, 1.6, -0.26], [0.07, -0.1, 0.65]]}, {"site": "K2", "mean": 1.14, "tensor": [[1.15, -0.08, -0.08], [-0.06, 1.59, -0.24], [-0.07, -0.07, 0.68]]}, {"site": "K3", "mean": 1.12, "tensor": [[1.06, 0.1, 0.05], [0.1, 0.69, 0.21], [0.05, 0.06, 1.6]]}, {"site": "Pb1", "mean": 3.11, "tensor": [[4.2, 0.11, 0.06], [0.06, 2.79, 0.32], [0.1, 0.28, 2.32]]}, {"site": "Pb2", "mean": 2.92, "tensor": [[4.37, -0.26, -0.03], [-0.08, 2.64, 0.78], [-0.15, 0.72, 1.74]]}, {"site": "Cl1", "mean": -1.01, "tensor": [[-0.82, 0, -0.11], [-0.03, -1.35, -0.29], [-0.14, -0.36, -0.86]]}, {"site": "Cl2", "mean": -1.28, "tensor": [[-2.05, 0.05, -0.07], [0.07, -0.86, 0.1], [-0.12, 0.11, -0.92]]}, {"site": "Cl3", "mean": -1.21, "tensor": [[-2.13, -0.06, -0.01], [-0.09, -0.82, 0.16], [0.11, 0.21, -0.68]]}, {"site": "Cl4", "mean": -1.19, "tensor": [[-0.92, 0.02, 0.14], [0.02, -1.63, -0.38], [0.15, -0.41, -1.03]]}]}, "structure": {"cell": {"a": 8.508, "b": 8.82, "c": 8.733, "alpha": 60.51, "beta": 60.46, "gamma": 62.06}, "sites": [["K", "1a", 0, 0, 0], ["K", "1d", 0.5, 0, 0], ["K", "1g", 0, 0.5, 0.5], ["Pb", "1c", 0, 0.5, 0], ["Pb", "1e", 0.5, 0.5, 0], ["Cl", "2i", 0.2159, 0.2877, 0.785], ["Cl", "2i", 0.231, 0.2845, 0.2174], ["Cl", "2i", 0.2358, 0.7115, 0.7896], ["Cl", "2i", 0.2689, 0.7325, 0.2156]], "relaxed_in": "r²SCAN+rVV10", "starting_structure": "a calculated one from the Materials Project"}, "ground_state": {"method": "r²SCAN+rVV10", "program": "dft", "energy_above_hull_meV_per_atom": 107, "magnetic_order": "antiferromagnetic", "kind_of_order_is_decided_in_this_method": false}, "notes_on_the_results": {"notes": ["Where the gap without exact exchange is narrow or closed, as it is here, HSE06's electronic permittivity can be far off. In our test on PbS, as HSE06 relaxed it, it was 24% too low.", "The remaining notes are on the crystal's structure and ground state.", "The magnetic order is undecided, since the lowest states are too close to rank with confidence. The spins lie 8.5 Å or more apart and hardly couple, so they would be paramagnetic at all but the lowest temperatures.", "The gap depends on the order: in r²SCAN+rVV10 and on the same k-points, another state, with a net moment of 1.0 μB per formula unit, has a gap that is 0.14 eV narrower.", "In r²SCAN+rVV10, a gap as narrow as this crystal's is often half the real one, or less.", "By the formula's charges, its Pb has a partly filled s shell, so in the real crystal those ions may split into two valences, and have no moments. In our tests the lowest forms of BaBiO₃, SrBiO₃ and BiO₂ had two Bi sites and no moments."]}, "run_times": {"this_property": ["HSE06 single point (26 atoms, 8 k-points, spin-polarised): 82 s on 16 vCPUs (AMD EPYC).", "HSE06 DFPT permittivity and Born charges with their ground state (26 atoms, 8 k-points, spin-polarised): 94 min on 32 vCPUs (AMD EPYC).", "Together these used 51 vCPU-hours."]}}